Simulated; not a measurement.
{"material": "amorphous Si₄O₅N₂", "defect": "interstitial F", "method": "These results are calculated by density functional theory, in the hybrid HSE06 unless a key names another functional. The film is modelled by 6 periodic cells, with no surface, which were chosen from 32 for a low energy, a wide gap and few dangling bonds. First learned NEP potentials quenched them from the melt at about 4 K/ps and a chosen density, with springs against gas molecules, and the learned PET-MAD-S 1.6 annealed those. r²SCAN then aged each by keeping whichever of over 100 local disturbances lowered it, and r²SCAN+rVV10 relaxed it to zero stress. Plain r²SCAN then relaxed its atoms once more. Each site is a random hollow of a cell. The film only relaxes about the defect, and isn't melted or annealed with it, so an impurity that was there during growth may be bonded otherwise. The search can move the defect by a bond or more, and to another place at each charge. Our plane-wave PAW DFT code relaxed each charge at fixed volume and spin, first in r²SCAN (500 eV) from distorted starts and from the neighbouring charges' structures, and then in HSE06 (450 eV) from the best of those, at the k-point (¼, ¼, ¼), with Γ too for the band edges. Spin–orbit coupling and zero-point motion are left out. Charged cells have Kumagai and Oba's correction, and vertical levels that of Gake et al., both in our own code, with the film's dielectric constants from perturbation theory in r²SCAN, at Γ in one to three of its cells.", "known_error": "In our tests, mostly on vacancies, H and main-group guests in oxides and nitrides, a site's thermodynamic level in HSE06 moved by 0.05 eV in VASP at the same structures (root mean square), by 0.2 in a cell four times as large, and by 0.2 with 60% more starts, which moved a mean of six sites by 0.1. Most hardly moved, and a few by 1 eV or more. Those starts moved HSE06's vertical levels by 0.4 eV, and formation energies in both HSE06 and r²SCAN by 0.2, apart from two sites in Si₃N₄. Where we compared them, HSE06's gaps of such cells lay from about 1.5 eV under measured ones (SiO₂ and AlN) to about 1 over (Nb₂O₅), so whether a level near an edge is in a real film's gap isn't settled.", "check_against_measurements": "We found no measured level of an identified defect in an amorphous nitride. In HSE06, eleven vertical levels in amorphous oxides were 0.9 eV from measured absorption, photoemission and detrapping energies (root mean square), which misses our bar of 0.6, though an absorption also has the attraction that these leave out. The error in a change was 1.2 eV, against 2.1 for predicting none. HSE06's thermodynamic levels in two silicate glasses failed against redox potentials in melts: under 80% of pairs were in order, and changes were worse than predicting none. A melt compensates each charge and these cells don't, and the errors follow the defect's charge, by about 1 eV for each unit.", "warnings": ["Some of these results are doubtful; see the notes after them."], "definitions": "A level is the Fermi level at which two relaxed charges are equal in energy, whatever barrier lies between them. A vertical level keeps the atoms of its first charge, and has no attraction between electron and hole. Each method's edges are its own highest filled and lowest empty levels of the same cell with nothing added. They can be tail states, and they and the film's own traps can lie on the miscoordinated atoms that a fast quench leaves. U is the level at which a charge gains an electron less that at which it loses one. It is given only at sites where every carrier is on or beside the defect, so its mean needn't be the difference of the mean levels. A carrier counts as spread if under about half of it lies in a sphere of 15 atoms' volume. So small a cell can't hold a shallow, hydrogen-like state. A state with no unpaired electron is spin-restricted. Each method has its own state of each charge, which is the lowest that it found, except that one with a spread carrier has to be 0.7 eV lower to count, and one with a carrier trapped elsewhere 0.5 eV. Charges that weren't tried can be lower, as the film itself can trap further carriers. A bond is any contact within 0.45 Å of the covalent radii's sum that no third atom bridges at over 80°. Formation energies have the Fermi level at the method's own valence edge, and exchange atoms with F₂ molecules. They leave out what the glass itself gained, where undoing the defect shows a gain. An atom's spin or share is that in its Voronoi cell.", "charges_tried": ["0", "−1"], "site": "3 of 6", "place_angstrom": [1.28, 5.35, 7.27], "the_host_cells_atoms_by_number_of_bonds_in_r2scan": {"N": {"2": 1, "3": 19}, "O": {"2": 49, "3": 1}, "Si": {"4": 40}}, "structure_before_relaxing_made_from_the_r2scan_host": {"lattice_angstrom": [[11.6, 0.267, -0.137], [0.267, 11.379, 0.111], [-0.137, 0.111, 11.269]], "positions_angstrom": {"N1": [10.66, 8.31, 9.76], "N2": [6.32, 10.65, 8.86], "N3": [9.03, 11.58, 1.66], "N4": [0.38, 2.73, 5.43], "N5": [5.75, 4.04, 0.46], "N6": [9.39, 2.13, 3.01], "N7": [0.46, 5.58, 5.05], "N8": [8.71, 9.1, 3.46], "N9": [8.63, 5.84, 7.69], "N10": [0.14, 0.65, 1.58], "N11": [6.67, 2.21, 2.33], "N12": [10.75, 4.31, 6.97], "N13": [6.75, 9.85, 6.01], "N14": [4.08, 11.04, 10.7], "N15": [3.14, 1.03, 8.37], "N16": [11.04, 7.17, 7.24], "N17": [11.23, 8.55, 4.75], "N18": [7.51, 11.49, 4.0], "N19": [1.23, 5.93, 2.29], "N20": [3.11, 2.29, 5.88], "O21": [8.53, 3.52, 9.01], "O22": [10.58, 6.41, 0.52], "O23": [11.06, 1.41, 7.45], "O24": [10.73, 4.4, 2.2], "O25": [3.9, 9.74, 8.29], "O26": [10.17, 6.84, 2.97], "O27": [8.75, 8.47, 7.62], "O28": [2.94, 11.08, 1.73], "O29": [3.9, 3.63, 8.17], "O30": [2.16, 3.85, 3.79], "O31": [10.66, 10.77, 3.22], "O32": [3.96, 5.94, 7.03], "O33": [4.07, 2.56, 1.99], "O34": [8.33, 3.08, 0.31], "O35": [1.47, 10.13, 3.6], "O36": [3.3, 7.2, 0.8], "O37": [1.34, 1.04, 10.48], "O38": [1.55, 10.59, 7.69], "O39": [4.62, 1.1, 4.02], "O40": [4.81, 9.13, 1.45], "O41": [5.85, 6.69, 0.59], "O42": [3.05, 4.59, 0.67], "O43": [1.83, 1.27, 3.64], "O44": [1.87, 7.54, 6.35], "O45": [5.56, 0.97, 6.52], "O46": [10.76, 10.06, 7.71], "O47": [6.25, 8.66, 4.02], "O48": [3.63, 11.07, 6.06], "O49": [3.56, 2.44, 10.71], "O50": [9.65, 4.41, 4.5], "O51": [1.16, 6.38, 10.83], "O52": [8.02, 4.45, 2.36], "O53": [11.61, 11.2, 5.51], "O54": [8.81, 10.16, 10.03], "O55": [7.75, 1.23, 9.98], "O56": [11.31, 10.87, 10.62], "O57": [6.25, 4.62, 7.84], "O58": [5.22, 0.18, 1.65], "O59": [1.4, 2.96, 7.97], "O60": [4.95, 8.57, 10.26], "O61": [7.26, 5.57, 10.06], "O62": [10.77, 5.58, 9.39], "O63": [6.6, 7.23, 6.44], "O64": [3.04, 6.22, 4.48], "O65": [4.67, 5.67, 9.63], "O66": [4.3, 8.2, 5.75], "O67": [10.1, 9.19, 1.02], "O68": [8.22, 11.56, 7.68], "O69": [10.29, 2.01, 10.48], "O70": [8.93, 7.15, 5.3], "Si71": [2.94, 1.07, 10.08], "Si72": [4.12, 3.39, 0.61], "Si73": [5.16, 1.51, 2.57], "Si74": [10.22, 0.91, 2.2], "Si75": [3.32, 6.95, 5.93], "Si76": [3.11, 10.95, 7.59], "Si77": [11.1, 5.98, 1.97], "Si78": [7.33, 9.91, 4.32], "Si79": [1.48, 0.11, 2.59], "Si80": [4.7, 5.01, 8.13], "Si81": [7.89, 1.13, 2.8], "Si82": [7.65, 4.85, 8.64], "Si83": [8.73, 2.47, 10.25], "Si84": [4.25, 1.02, 5.56], "Si85": [11.66, 11.25, 7.12], "Si86": [5.82, 5.58, 10.8], "Si87": [10.34, 5.67, 7.84], "Si88": [4.74, 7.85, 0.46], "Si89": [5.88, 8.44, 5.6], "Si90": [10.32, 8.54, 8.07], "Si91": [9.41, 10.02, 2.23], "Si92": [8.19, 7.19, 6.76], "Si93": [10.2, 9.68, 10.7], "Si94": [9.71, 7.88, 4.1], "Si95": [9.41, 3.85, 3.0], "Si96": [1.88, 2.52, 4.67], "Si97": [2.24, 5.98, 0.85], "Si98": [0.07, 2.6, 7.14], "Si99": [2.92, 2.53, 7.57], "Si100": [11.06, 4.46, 5.28], "Si101": [11.49, 0.99, 10.96], "Si102": [11.18, 6.78, 10.39], "Si103": [7.14, 3.5, 1.34], "Si104": [1.76, 5.41, 3.88], "Si105": [6.72, 11.09, 7.17], "Si106": [0.36, 7.08, 5.94], "Si107": [4.88, 10.02, 9.55], "Si108": [7.88, 11.23, 9.26], "Si109": [11.73, 10.12, 4.33], "Si110": [4.36, 10.63, 1.11], "F111": [1.28, 5.35, 7.27]}}, "gap_in_hse06_ev": 5.06, "gap_in_r2scan_ev": 4.09, "levels": [{"charges": "0/−1", "above_valence_edge_in_hse06_ev": 0.8, "below_conduction_edge_in_hse06_ev": 4.26, "above_valence_edge_in_r2scan_ev": 0.21, "notes_on_hse06": ["Here a carrier lies mainly on the film's atoms beyond the defect's first neighbours at charge 0, in a trap that the film has anyway or that the defect made."]}], "states_in_hse06": [{"charge": "0", "unpaired_electrons": 1, "carriers": "some trapped elsewhere in the film", "lowest_of_the_charges_tried_at_fermi_levels": "below 0.80 eV", "formation_energy_in_hse06_ev": -0.67, "formation_energy_in_r2scan_ev": -0.96, "bonds_of_the_added_F": "Si at 1.73 Å", "atoms_with_most_spin": [{"atom": "N18", "spin": 0.81, "from_the_added_atom_angstrom": 8.2, "bonds": "Si at 1.70, Si at 1.70 Å"}], "unpaired_electrons_tried_in_either_method": [1], "starts": {"HSE06": 2, "r²SCAN": 23}, "largest_force_ev_per_angstrom": 0.02, "relaxed_positions_of_atoms_that_moved_over_0.15_angstrom": {"N7": [0.36, 5.62, 4.93], "N18": [7.59, 11.35, 3.94], "O21": [8.66, 3.54, 9.08], "O32": [4.39, 6.02, 7.01], "O44": [1.82, 7.78, 6.13], "O47": [6.2, 8.5, 4.06], "O57": [6.36, 4.49, 7.96], "O66": [4.21, 8.08, 5.8], "Si75": [3.18, 6.74, 6.08], "Si78": [7.25, 9.74, 4.33], "Si89": [5.75, 8.34, 5.65], "F111": [2.15, 5.58, 6.83]}}, {"charge": "−1", "unpaired_electrons": 0, "lowest_of_the_charges_tried_at_fermi_levels": "above 0.80 eV", "formation_energy_in_hse06_ev": 0.13, "formation_energy_in_r2scan_ev": -0.76, "correction_included_in_hse06_ev": 0.3, "bonds_of_the_added_F": "Si at 1.74 Å", "other_minima": [{"uncorrected_energy_over_this_in_hse06_ev": 0.15, "unpaired_electrons": 0}], "unpaired_electrons_tried_in_either_method": [0], "starts": {"HSE06": 2, "r²SCAN": 13}, "largest_force_ev_per_angstrom": 0.033, "relaxed_positions_of_atoms_that_moved_over_0.15_angstrom": {"N7": [0.37, 5.62, 4.92], "O32": [4.34, 6.15, 7.17], "O57": [6.32, 4.53, 7.97], "O66": [4.24, 8.02, 5.69], "Si75": [3.25, 6.68, 6.01], "F111": [2.38, 5.23, 6.45]}}], "notes_on_the_results": {"warnings": ["HSE06 often shares a hole between two O in silica, as at five of our six sites of Al there, where spin resonance finds it on one."]}}